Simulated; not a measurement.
{"formula": "Ti2FePtSb2", "space_group": "I-42d", "property": "point defect", "of": {"defect": "As on Sb's site"}, "method": {"name": "HSE06 supercell at one k-point, with the atoms held where r²SCAN left them after a search in PBEsol, and corrected for its size", "program": "VASP 6.6.1, with our DFT code for the band gap and the permittivities, and pydefect 0.10.1 for the correction"}, "notes": ["Charges from +2 to −2 were calculated, in a supercell of 60 atoms whose images lie 11.3 Å apart. There, at one mean-value k-point, away from Γ, VASP relaxed 17 defect structures with PBEsol, and then, with r²SCAN, the best at each charge that the defect held. A relaxation stops, often at its first step in the second functional, once it is predicted to gain under 4 meV more in the first or 8 meV in the second, and that gain is counted. One that runs out of steps may have up to 50 meV left. The size correction (after Kumagai and Oba) uses a static permittivity of 32 to 34 by axis.", "An electron that might trap itself beside it wasn't sought. Only the nearest neighbours are listed, so longer bonds may be left out.", "HSE06 may make the gap of a non-magnetic compound of Fe far too wide, as it does pyrite's by over 1 eV, so levels may lie nearer one edge or both than is given."], "caution": "The crystal's structure or ground state is in some doubt; see the notes after the results.", "structure": {"cell": {"a": 6.056, "c": 11.966}, "sites": [["Ti", "8d", 0.2374, 0.25, 0.125], ["Fe", "4a", 0, 0, 0], ["Pt", "4b", 0, 0, 0.5], ["Sb", "8d", 0.769, 0.25, 0.125]], "relaxed_in": "r²SCAN", "starting_structure": "a calculated one from the Open Quantum Materials Database"}, "values": {"host_band_gap_eV": 1.59, "stable_charges": [0], "transition_levels": []}, "ground_state": {"method": "r²SCAN", "program": "our DFT code", "energy_above_hull_meV_per_atom": 0, "magnetic_order": "none"}, "notes_on_the_results": {"notes": ["VASP then ran HSE06 on one of the defect's structures and on the perfect cell, with the atoms held. Those are the states that were stable in r²SCAN or might become so, and the hybrid hasn't tested any other charge. The valence-band top is the perfect cell's highest level, moved by r²SCAN's step from its k-point to the true top, and the gap of 1.6 eV is HSE06's by our DFT code. These values leave out spin–orbit coupling, which narrows the ground state's gap by 0.05 eV.", "The defect is neutral at every Fermi level, with no level found in the gap. No positive state was found to be stable in the gap. No negative state was found to be stable in the gap.", "Counting from the valence-band top, the study from r²SCAN's energies, in the same gap, has no level in the gap.", "At a charge of 0, it has 2 Fe at 2.44 Å, 2 Pt at 2.63 Å and 5 Ti at 2.74 to 2.97 Å, where Sb had 2 Fe at 2.55 Å, 2 Pt at 2.68 Å and 5 Ti at 2.84 to 3.03 Å.", "The remaining notes are on the crystal's structure and ground state.", "Without spin–orbit coupling, a narrow gap in r²SCAN of a compound of Sb, Te, Hg or Tl can be too wide as well as too narrow."], "on_the_method": {"known_error": "This sort of defect wasn't checked systematically, but donors' levels deeper than 0.1 eV were 0.3 eV from measured ones on average, and anion vacancies' 0.5 eV."}}, "run_times": {"this_property": ["Our DFT code, r²SCAN single point (12 atoms, 75 k-points): 9 s on 4 vCPUs (AMD EPYC).", "Our DFT code, HSE06 single point with band energies (12 atoms, 75 k-points, bands at 4 k-points): 1.8 min on 16 vCPUs (AMD EPYC).", "Our DFT code, r²SCAN single point with band energies (12 atoms, 5×5×5 k-mesh, bands at 4 k-points): 9 s on 4 vCPUs (AMD EPYC).", "Our DFT code, r²SCAN DFPT Γ-point phonons, permittivity and Born charges with their ground state (12 atoms, 5×5×5 k-mesh, further k-points of its own for the field's response): 55 s on 16 vCPUs (AMD EPYC).", "pydefect, finite-size charge corrections, 14 runs: 2 to 3 s each on 4 vCPUs (AMD EPYC), summing to 31 s.", "Its runs, timed or not, include those on the perfect crystal, and the semilocal search for the defect's structures."]}}